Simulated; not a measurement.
{"formula": "Sn2B2O5", "space_group": "P1", "property": "Mössbauer parameters", "of": {"nucleus": "119Sn"}, "method": {"name": "r²SCAN", "program": "dft", "known_error": "In our tests its isomer shifts missed 27 measured ones by 0.12 mm/s on average, and its splittings were typically a quarter off, and too large for tin(II)."}, "notes": ["The parameters are for atoms at rest. Velocities are for the γ ray of 23.87 keV. The splitting has the sign of eQVzz, for the excited level's tabulated quadrupole moment Q of −132 mb (Stone, IAEA, INDC(NDS)-0833, 2021). A site's number counts its element's sites in the structure's order.", "The isomer shift is against CaSnO₃ or SnO₂, from the density at the nucleus by a straight line that is fitted to the measured shifts of 27 sites. How well it ranks similar crystals hasn't been tested.", "Spin–orbit coupling is left out, which can move the gradients at and beside Sn. In our tests it moved some heavy elements' by next to nothing, and Bi's in Bi₂Se₃ by over half.", "The remaining notes are on the crystal's structure and ground state.", "The gap in r²SCAN is typically 20 to 30% too narrow, by our tests."], "structure": {"cell": {"a": 6.851, "b": 7.158, "c": 7.808, "alpha": 76.76, "beta": 77.17, "gamma": 72.99}, "sites": [["Sn", "1a", 0, 0, 0], ["Sn", "1a", 0.003, 0.0504, 0.5154], ["Sn", "1a", 0.1807, 0.5266, 0.3263], ["Sn", "1a", 0.5665, 0.9472, 0.8605], ["Sn", "1a", 0.6698, 0.468, 0.648], ["Sn", "1a", 0.7456, 0.4684, 0.179], ["B", "1a", 0.0379, 0.6313, 0.7962], ["B", "1a", 0.1864, 0.2974, 0.6969], ["B", "1a", 0.1968, 0.3375, 1.0013], ["B", "1a", 0.4974, 0.8446, 0.3984], ["B", "1a", 0.5226, 0.1455, 0.1619], ["B", "1a", 0.533, 0.1466, 0.4837], ["O", "1a", 0.0143, 0.259, 0.0804], ["O", "1a", 0.0453, 0.1679, 0.7296], ["O", "1a", 0.0676, 0.5101, 0.6732], ["O", "1a", 0.1181, 0.5547, 0.9507], ["O", "1a", 0.3061, 0.2517, 0.8409], ["O", "1a", 0.3227, 0.2792, 0.521], ["O", "1a", 0.3335, 0.3052, 0.1322], ["O", "1a", 0.4745, 0.9525, 0.2322], ["O", "1a", 0.5006, 0.6479, 0.4407], ["O", "1a", 0.5268, 0.9387, 0.5238], ["O", "1a", 0.6173, 0.2021, 0.2935], ["O", "1a", 0.6654, 0.1646, 0.6024], ["O", "1a", 0.6719, 0.1241, 0.9962], ["O", "1a", 0.903, 0.4072, 0.4052], ["O", "1a", 0.9259, 0.8256, 0.7657]], "relaxed_in": "r²SCAN", "starting_structure": "a guess, made by putting other elements into another crystal's structure, and relaxing or resizing it with learned potentials"}, "values": {"sites": {"Sn1": {"isomer_shift_mm_per_s": 3.14, "quadrupole_splitting_mm_per_s": 1.99, "Vzz_1e21_V_per_m2": -23.7, "asymmetry": 0.29, "Vzz_axis": "at 55° to its shortest bond (to O)"}, "Sn2": {"isomer_shift_mm_per_s": 3.28, "quadrupole_splitting_mm_per_s": 1.99, "Vzz_1e21_V_per_m2": -23.9, "asymmetry": 0.05, "Vzz_axis": "at 36° to its shortest bond (to O)"}, "Sn3": {"isomer_shift_mm_per_s": 3.56, "quadrupole_splitting_mm_per_s": 1.71, "Vzz_1e21_V_per_m2": -20.2, "asymmetry": 0.36, "Vzz_axis": "at 44° to its shortest bond (to O)"}, "Sn4": {"isomer_shift_mm_per_s": 3.54, "quadrupole_splitting_mm_per_s": 1.79, "Vzz_1e21_V_per_m2": -21.6, "asymmetry": 0.09, "Vzz_axis": "at 29° to its shortest bond (to O)"}, "Sn5": {"isomer_shift_mm_per_s": 3.47, "quadrupole_splitting_mm_per_s": 2.17, "Vzz_1e21_V_per_m2": -24.8, "asymmetry": 0.59, "Vzz_axis": "at 48° to its shortest bond (to O)"}, "Sn6": {"isomer_shift_mm_per_s": 3.16, "quadrupole_splitting_mm_per_s": 2.28, "Vzz_1e21_V_per_m2": -26.6, "asymmetry": 0.46, "Vzz_axis": "at 48° to its shortest bond (to O)"}}, "mean_isomer_shift_mm_per_s": 3.36}, "ground_state": {"method": "r²SCAN", "program": "dft", "energy_above_hull_meV_per_atom": 31, "magnetic_order": "none"}, "notes_on_the_results": {"notes": ["By Löwdin's projections, Sn2's valence shell holds 1.70 s and 1.33 p electrons, of which the p orbital along the axis of Vzz holds 0.64 electrons, and the two across it 0.35 each on average; Sn5's valence shell holds 1.75 s and 1.27 p electrons, of which the p orbital along the axis of Vzz holds 0.60 electrons, and the two across it 0.33 each on average; Sn6's valence shell holds 1.67 s and 1.39 p electrons, of which the p orbital along the axis of Vzz holds 0.66 electrons, and the two across it 0.36 each on average. These counts move charge from anions to cations, so they compare only between sites with like neighbours, and to about 0.03 electron. In our tests such counts followed large changes of a gradient, but not always those of about 10%. In a few test crystals an s electron was worth about +3.6 mm/s of shift, and a p electron −0.4."]}, "run_times": {"this_property": ["r²SCAN single point with electric field gradients (27 atoms, 120 k-points): 22 s on 16 vCPUs (AMD EPYC).", "r²SCAN single point (27 atoms, 120 k-points): 43 s on 16 vCPUs (AMD EPYC).", "Together these used 17 vCPU-minutes."]}}